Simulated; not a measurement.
{"formula": "PtTe2", "space_group": "P-3m1", "property": "surface energy and work function", "of": {"face": "(0 0 0 1)", "termination": "Te, with Pt at 1.36 Å beneath it as cut"}, "method": {"name": "r²SCAN+rVV10 on a slab", "program": "dft", "known_error": "In our r²SCAN tests, work functions were 0.2 eV too low on average and up to 0.7 (37 faces of 16 crystals), and five elements' mean surface energies within 21% of measurement; compounds' are untested."}, "notes": ["The surface stress is rough: in our test on one face of a metal, it went from 0.8 to 1.9 N/m with the mesh and the thickness.", "Layers, chains or molecules can stay where the learned potential left them, with forces under the limit, so the outer atoms' moves are unsure.", "The cut breaks no bond between nearest neighbours.", "The slab is bare and stoichiometric. A learned potential (PET-OMat) chose its cut and starting positions, from which r²SCAN+rVV10 relaxed it. A reconstruction may have been missed, and no other thickness was tried.", "The values leave out spin–orbit coupling."], "structure": {"cell": {"a": 4.041, "c": 5.301}, "sites": [["Pt", "1a", 0, 0, 0], ["Te", "2d", "1/3", "2/3", 0.2569]], "relaxed_in": "r²SCAN+rVV10", "starting_structure": "a measured one from the Crystallography Open Database", "slab": {"atoms": 9, "thickness_A": 15.9, "surface_cell": {"a": 4.04, "b": 4.04, "gamma": 120.0}}}, "values": {"surface_energy_J_per_m2": 0.27, "cleavage_energy_meV_per_A2": 33.2, "work_function_eV": 4.5, "tensile_surface_stress_averaged_over_directions_N_per_m": 1.0, "outer_atoms_move_out_from_slab_middle_A": {"Te": -0.02}}, "measured": ["Measured on PtTe2 (1T, P-3m1): work function 4.65 eV (single crystal, (001) face, ultraviolet photoelectron spectroscopy)."], "ground_state": {"method": "r²SCAN+rVV10", "program": "dft", "energy_above_hull_meV_per_atom": 0, "magnetic_order": "none"}, "run_times": {"this_property": ["The learned potential PET-OMat, screening and relaxations of candidate slabs (at most 112 atoms, 12 faces): 48 s on 16 vCPUs (AMD EPYC).", "r²SCAN+rVV10 relaxation in a fixed cell (9 atoms, 81 k-points, cell with vacuum, 3 steps): 22 s on 16 vCPUs (AMD EPYC).", "r²SCAN+rVV10 single point, 2 runs: 10 s (3 atoms, 2,548 k-points) and 18 s (9 atoms, 196 k-points, cell with vacuum) on 4 vCPUs (AMD EPYC).", "Together these used 21 vCPU-minutes."]}}